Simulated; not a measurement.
{"formula": "Ba2Co9O14", "space_group": "R-3", "property": "orbital make-up of the electronic states", "method": {"name": "r²SCAN+U (U = 2.3 eV on Co), with Löwdin's projections of the states", "program": "our DFT code", "known_error": "In our tests on eleven compounds of Cr to Ni, VASP's U, which acts on other orbitals than our DFT code's, gave the d states 1 to 9 points more of the valence edge, in one made the lowest empty state another band's, and moved the d states' centre up by up to 0.4 eV and the anion's p down by up to 0.6 in the five where those were compared, while another choice of orbitals often changes a share by 10 to 60% of itself."}, "notes": ["Our DFT code projects the states on free atoms' orbitals, made orthogonal by Löwdin's method, and our own script averages over energy, so counts and shares are approximate.", "A shell's centre is the mean energy of the middle 80% of its filled states, over all its element's atoms, and its marks are the means around their 10% and 90% points. Its count includes its share of the bonds, so a formally empty shell has one too.", "What a shell has below the lowest energy that is counted, as in the 2s bands of N, O and F, is left out, so its count can be short.", "Energies are from the valence-band top, and states are counted down to −12 eV, or −17 for Ba 5p. A shell may have gaps between its marks, so its centre is a mean and needn't be a level. Weight in a distant band can pull a mark far out, and the centre too.", "The U lowers the filled states of the shell that it acts on and raises the empty ones, so these figures depend on its size.", "The shares of the highest filled and the lowest empty state are means over any states that are degenerate with them. Those within 0.3 eV can differ, since a flatter band nearby can outweigh that state.", "The rest of the states lies in shells that aren't named, such as most elements' outer s, or in no orbital, as between the atoms. Most metals' empty p shells aren't projected on, so their neighbours' counts and shares take in part of that weight.", "The empty d shell of Ba is projected on for the shares, and not for the counts.", "The d shell of Ba is wide enough to take in part of the neighbours' states, so its weight in the filled states can be too high.", "These states are calculated without spin–orbit coupling, which would split Ba 5p.", "The remaining notes are on the crystal's structure and ground state.", "In our tests on oxides, the gap in r²SCAN with a U missed measured ones by 0.5 eV on average, and was about as often too wide as too narrow.", "r²SCAN+U can choose the wrong magnetic order, or give one to a crystal that really has none.", "With a U, an order of the d orbitals can distort a crystal far more than it really does."], "caution": "The crystal's structure or ground state is in some doubt; see the notes after the results.", "structure": {"cell": {"a": 5.701, "c": 28.985}, "sites": [["Ba", "6c", 0, 0, 0.3824], ["Co", "3a", 0, 0, 0], ["Co", "3b", 0, 0, 0.5], ["Co", "6c", 0, 0, 0.0871], ["Co", "6c", 0, 0, 0.2662], ["Co", "9d", 0.5, 0, 0.5], ["O", "6c", 0, 0, 0.1998], ["O", "18f", 0.0265, 0.5127, 0.796], ["O", "18f", 0.0362, 0.5143, 0.6226]], "relaxed_in": "r²SCAN+U (U = 2.3 eV on Co)", "starting_structure": "a measured one from the Crystallography Open Database"}, "values": {"filled_shells": {"Ba 5p": {"electrons_per_atom": 5.9, "centre_eV": -11.49, "lower_mark_eV": -11.7, "upper_mark_eV": -10.5}, "Co 3d": {"electrons_per_atom": 7.2, "centre_eV": -2.52, "lower_mark_eV": -5.5, "upper_mark_eV": -0.6}, "O 2p": {"electrons_per_atom": 5.1, "centre_eV": -3.46, "lower_mark_eV": -6.0, "upper_mark_eV": -0.8}}, "shares_within_0.3_eV_of_the_valence_band_top_percent": {"Co 3d": 57, "O 2p": 40, "Ba 5d": 1, "the rest": 2}, "shares_within_0.3_eV_of_the_conduction_band_bottom_percent": {"Co 3d": 71, "O 2p": 18, "Ba 5d": 3, "the rest": 9}, "shares_of_the_highest_filled_state_percent": {"Co 3d": 57, "O 2p": 41, "the rest": 2}, "shares_of_the_lowest_empty_state_percent": {"Co 3d": 68, "O 2p": 16, "Ba 5d": 2, "the rest": 13}, "other_spins_edge_below_the_valence_band_top_eV": 0.1, "other_spins_edge_above_the_conduction_band_bottom_eV": 0.12, "top_and_bottom_have_opposite_spins": true}, "ground_state": {"method": "r²SCAN+U", "program": "our DFT code", "energy_above_hull_meV_per_atom": 10, "magnetic_order": "ferromagnetic"}, "notes_on_the_results": {"notes": ["The highest energy at which Ba 5p holds most of the states is −11.18 eV, and the next band begins 3.60 eV above that.", "The remaining notes are on the crystal's structure and ground state.", "The crystal's structure is within 0.1 Å of space group R-3m.", "The crystal's relaxation began in space group R-3m with 25 atoms in the primitive cell, and didn't keep that symmetry.", "The electrons with a U may settle in several states, and this is the lowest that a search found in this cell."]}, "run_times": {"this_property": ["Our DFT code, r²SCAN+U single point with density of states, 2 runs (25 atoms, 5×5×5 k-mesh, 12×12×12 k-mesh for the density of states, spin-polarised): 3.4 to 6.2 min each on 16 vCPUs (AMD EPYC).", "Of these, the runs added for the analysis of the shells (methods run: r²SCAN+U) used 99 vCPU-minutes.", "Of these, the runs added for the analysis of the band edges (methods run: r²SCAN+U) used 54 vCPU-minutes.", "A calculation may also rest on runs that weren't added for it."]}}